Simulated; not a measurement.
{"formula": "LaRh4Cu", "space_group": "P-6m2", "property": "relaxed structure and formation energy", "method": {"name": "r²SCAN", "program": "dft", "known_error": "On alloys and other crystals with few anions or none in our tests, it missed measured formation enthalpies by 0.05 eV per atom and volumes by 1.5% on average. Its competing phases and elements may have used one too. Put on one zero, their energies agreed within 0.13 meV per atom in nine of ten, but about one magnetic run in fifty ended in another state."}, "notes": ["A learned potential took the relaxation's first steps, and DFT finished it. No distortion of lower symmetry was looked for, except any that an order of spins or orbitals brings, so the crystal may be unstable against one.", "The hull is built from a list of measured and predicted phases of these elements, in the same method. Most of those were relaxed by a learned potential and then loosely by DFT, which in a few left the potential's cell as it was.", "In our tests the cohesive energies of 22 transition metals missed by 0.4 eV per atom on average, and a compound carries its elements' errors in proportion.", "The states at the Fermi level are averaged over about 0.1 eV.", "A label such as Rh1 counts that element's sites, in the structure's order.", "The formation energy is relative to double hcp La, fcc Rh and fcc Cu.", "Our list of phases has no other structure of this formula, so none was compared."], "structure": {"cell": {"a": 5.278, "c": 4.207}, "sites": [["La", "1a", 0, 0, 0], ["Rh", "1c", "1/3", "2/3", 0], ["Rh", "3k", 0.501, 0.499, 0.5], ["Cu", "1e", "2/3", "1/3", 0]], "relaxed_in": "r²SCAN", "before_relaxation": {"source": "a guess, made by putting other elements into another crystal's structure, and relaxing or resizing it with learned potentials", "space_group": "P-6m2", "cell": {"a": 5.271, "c": 4.234}, "sites": [["La", "1a", 0, 0, 0], ["Rh", "1c", "1/3", "2/3", 0], ["Rh", "3k", 0.5019, 0.4981, 0.5], ["Cu", "1e", "2/3", "1/3", 0]]}}, "values": {"formation_energy_eV_per_atom": -0.375, "energy_above_hull_meV_per_atom": 0, "cohesive_energy_eV_per_atom": 5.31, "band_gap_eV": 0.0, "states_at_fermi_level_per_eV_per_atom": 0.85, "unenhanced_sommerfeld_coefficient_mJ_per_K2_per_mol_of_atoms": 2.0, "density_g_per_cm3": 10.05, "volume_Å3_per_atom": 16.92, "magnetic_order": "none", "dimensions_of_bonding": 3, "is_polar": false, "nearest_neighbours_Å": {"Rh–Cu": 2.59, "Rh–Rh": 2.6, "La–Rh": 3.05}, "neighbours": {"La": "15 Rh (3 at 3.05 and 12 at 3.37 Å) and 3 Cu at 3.05 Å", "Rh1": "6 Rh at 2.60 Å, 3 La at 3.05 Å and 3 Cu at 3.05 Å", "Rh2": "2 Cu at 2.59 Å, 6 Rh (2 at 2.60, 2 at 2.62 and 2 at 2.66 Å) and 4 La at 3.37 Å [icosahedron]", "Cu": "9 Rh (6 at 2.59 and 3 at 3.05 Å) and 3 La at 3.05 Å"}, "lowest_mixture_of_other_formulas": [{"formula": "La3Rh7Cu2", "space_group": "R-3m", "share_of_atoms": 0.667, "formation_energy_eV_per_atom": -0.554, "structure_is_from": "Alexandria"}, {"formula": "Rh", "share_of_atoms": 0.278}, {"formula": "Cu", "share_of_atoms": 0.056}], "energy_above_that_mixture_meV_per_atom": -6}, "notes_on_the_results": {"notes": ["The relaxed crystal is itself among the listed phases, one built by analogy with a form of LaNi₄Cu.", "No lower state came from starting with parallel or opposed spins."]}, "run_times": {"relaxation_and_ground_state": ["The learned potential PET-MAD, first guess at the structure, which DFT may not use (6 atoms): 12 s on 4 vCPUs (AMD EPYC).", "r²SCAN single point, 17 runs: from 6 s (6 atoms, 441 k-points, light settings) to 33 s (12 atoms, 245 k-points, spin-polarised, light settings) on 4 vCPUs (AMD EPYC), summing to 3.8 min.", "r²SCAN single point, 2 runs (12 atoms, 216 k-points, spin-polarised, light settings): 20 to 27 s each on 16 vCPUs (AMD EPYC).", "r²SCAN relaxation (6 atoms, 441 k-points, 5 steps): 9 s on 4 vCPUs (AMD EPYC).", "r²SCAN relaxation (6 atoms, 1,200 k-points, 4 steps): 10 s on 16 vCPUs (AMD EPYC).", "r²SCAN single point with band energies (6 atoms, 640 k-points, bands at 209 k-points): 22 s on 4 vCPUs (AMD EPYC).", "Together these used 33 vCPU-minutes."]}}